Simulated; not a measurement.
{"material": "amorphous Y₀.₆Nb₀.₄O₁.₉ on GaAs", "family": "amorphous insulators on silicon, germanium and other cubic channels", "design": {"channel": "GaAs", "host": "Y", "guest": "Nb", "share": 0.4, "nitrogen": 0}, "what": "one periodic stack of amorphous Y₀.₆Nb₀.₄O₁.₉ and GaAs(001), with two interfaces", "formula": "Ga48Nb17Y25As40O92", "method": "A stack is periodic, with two abrupt interfaces on GaAs(001), and has no native oxide, interlayer, hydrogen or fixed charge. Both of the channel's faces end in Ga. The insulator has just enough extra anions to take the electrons of the faces' cut bonds. The insulator was melted and quenched between the faces by the learned potential PET-MAD, with every mass set to 25 u, under restraints that keep the channel whole, its back bonds free of anions, the anions apart and the film unpolarised. Then r²SCAN relaxed it for up to about eight steps at one k-point, with the channel's inner planes held, and lined up the two sides by the potentials at their atoms. The insulator's edges are medians over 6 cells of the glass alone, which PET-MAD quenched and r²SCAN relaxed. They are from PBE0 with 1/ε∞ of exact exchange, in one snapshot of PET-MAD's zero-point and 300 K vibrations. The channel's edges are HSE06's at r²SCAN's lattice, with the valence edge raised as spin–orbit coupling raises r²SCAN's. The code is our DFT code, but for the channel's lattice and spin–orbit shift and the glass's ε∞, which are VASP's.", "check_against_measurements": {"summary": "This method failed its check, against internal photoemission from one group on 12 channels and photoemission from seven groups on silicon. Between channels, a change in the insulator's conduction edge over the channel's valence edge was 0.68 eV off (root mean square), where 0.5 was allowed and predicting no change gives 0.70. A change of insulator was 0.69 eV off for electrons, against 0.64, and 0.87 for holes, against 0.92. Without silica, both were about twice as far off as predicting no change. Against internal photoemission, the conduction edges of insulators other than silica lay 0.5 eV too low on silicon, on average, and 0.5 eV too high on germanium. Barriers for holes were 0.7 eV too high on average, and Al₂O₃'s and HfO₂'s on silicon 0.9 to 2.3 eV too high. Nine of the alloy channels weren't compared, SiGe among them. The channel's gap, which the barrier for electrons subtracts, is unchecked, as are the density, the permittivity and the bonds.", "properties": {}}, "caveats": ["The potential feels no long-range field, and it sets where the ions near the interface end up, and so the interface's dipole. Melting eight pairs again in r²SCAN moved their mean barriers by up to 0.7 eV, and the standard errors leave that out.", "A stack has a gap if r²SCAN gives it over 0.3 eV at its one k-point. The others are averaged in, and the mean is unsound if they are the majority.", "By our own rule, a cell is partly crystallised if its cations' strongest Bragg peak is over half a perfect crystal's. Glassy ones have 0.15 to 0.4 of it, and some lie between.", "The hybrid's gaps of these glasses can miss those of real films by about 2 eV either way. Silica's is 9.9 eV against a measured 8.9 (Afanas'ev and Stesmans, 2000)."], "this_stack": {"electron_barrier_ev": 1.488, "hole_barrier_ev": 2.967, "r2scan_gap_at_one_k_point_ev": 1.655}, "mean_of_all_stacks": {"electron_barrier_ev": 1.422, "hole_barrier_ev": 3.033, "percent_with_a_gap": 100.0}, "partly_crystallised": false, "strongest_bragg_peak_of_the_cations": 0.208, "mean_atom_of_the_channel_faces": {"bonds_to_insulator_anions": 1.938, "bonds_to_insulator_cations": 0.0, "bonds_along_the_face": 0.0, "share_with_under_four_bonds": 0.062}, "largest_force_left_ev_angstrom": 0.143, "quench_ps": 13.8, "structure_from_learned_potential": {"lattice_angstrom": [[11.336, 0.0, 0.0], [0.0, 11.336, 0.0], [0.0, 0.0, 32.737]], "sites_fractional": [["Ga", 0.9687, 0.9839, 0.431], ["Ga", 0.198, 0.206, 0.441], ["Ga", 0.012, 0.4923, 0.4326], ["Ga", 0.2116, 0.7216, 0.4415], ["Ga", 0.5476, 0.0276, 0.4324], ["Ga", 0.7603, 0.2603, 0.43], ["Ga", 0.5399, 0.5689, 0.4376], ["Ga", 0.7604, 0.779, 0.4313], ["As", 0.1303, 0.363, 0.3903], ["As", 0.3714, 0.123, 0.3996], ["As", 0.1159, 0.8656, 0.3941], ["As", 0.3733, 0.6378, 0.3936], ["As", 0.6227, 0.394, 0.3963], ["As", 0.8728, 0.128, 0.3858], ["As", 0.6293, 0.8833, 0.3846], ["As", 0.8783, 0.6265, 0.3939], ["Ga", 0.0015, 0.2512, 0.3452], ["Ga", 0.2505, 0.9957, 0.3507], ["Ga", 0.9992, 0.7464, 0.3472], ["Ga", 0.2559, 0.5014, 0.3487], ["Ga", 0.4954, 0.2563, 0.3516], ["Ga", 0.7524, 0.0042, 0.3433], ["Ga", 0.4968, 0.7533, 0.3464], ["Ga", 0.7521, 0.5026, 0.3486], ["As", 0.125, 0.125, 0.303], ["As", 0.375, 0.375, 0.303], ["As", 0.125, 0.625, 0.303], ["As", 0.375, 0.875, 0.303], ["As", 0.625, 0.125, 0.303], ["As", 0.875, 0.375, 0.303], ["As", 0.625, 0.625, 0.303], ["As", 0.875, 0.875, 0.303], ["Ga", 0.0, 0.0, 0.2597], ["Ga", 0.25, 0.25, 0.2597], ["Ga", 0.0, 0.5, 0.2597], ["Ga", 0.25, 0.75, 0.2597], ["Ga", 0.5, 0.0, 0.2597], ["Ga", 0.75, 0.25, 0.2597], ["Ga", 0.5, 0.5, 0.2597], ["Ga", 0.75, 0.75, 0.2597], ["As", 0.125, 0.375, 0.2164], ["As", 0.375, 0.125, 0.2164], ["As", 0.125, 0.875, 0.2164], ["As", 0.375, 0.625, 0.2164], ["As", 0.625, 0.375, 0.2164], ["As", 0.875, 0.125, 0.2164], ["As", 0.625, 0.875, 0.2164], ["As", 0.875, 0.625, 0.2164], ["Ga", 0.0, 0.25, 0.1731], ["Ga", 0.25, 0.0, 0.1731], ["Ga", 0.0, 0.75, 0.1731], ["Ga", 0.25, 0.5, 0.1731], ["Ga", 0.5, 0.25, 0.1731], ["Ga", 0.75, 0.0, 0.1731], ["Ga", 0.5, 0.75, 0.1731], ["Ga", 0.75, 0.5, 0.1731], ["As", 0.125, 0.125, 0.1299], ["As", 0.375, 0.375, 0.1299], ["As", 0.125, 0.625, 0.1299], ["As", 0.375, 0.875, 0.1299], ["As", 0.625, 0.125, 0.1299], ["As", 0.875, 0.375, 0.1299], ["As", 0.625, 0.625, 0.1299], ["As", 0.875, 0.875, 0.1299], ["Ga", 0.008, 0.9928, 0.0863], ["Ga", 0.2519, 0.2538, 0.0863], ["Ga", 0.9974, 0.5021, 0.086], ["Ga", 0.2481, 0.757, 0.0858], ["Ga", 0.4986, 0.9972, 0.0868], ["Ga", 0.7478, 0.2559, 0.0883], ["Ga", 0.5018, 0.4968, 0.0868], ["Ga", 0.7534, 0.7493, 0.0858], ["As", 0.1306, 0.3863, 0.0407], ["As", 0.3832, 0.1325, 0.0442], ["As", 0.1439, 0.892, 0.0391], ["As", 0.3719, 0.6219, 0.0458], ["As", 0.6384, 0.3864, 0.0433], ["As", 0.8735, 0.1254, 0.0484], ["As", 0.6215, 0.8719, 0.0424], ["As", 0.8795, 0.6279, 0.0415], ["Ga", 0.0275, 0.2221, 0.0114], ["Ga", 0.2504, 0.0657, 0.9907], ["Ga", 0.0308, 0.7403, 0.005], ["Ga", 0.2424, 0.5262, 0.9958], ["Ga", 0.5328, 0.2415, 0.0052], ["Ga", 0.7346, 0.019, 0.0062], ["Ga", 0.5127, 0.72, 0.003], ["Ga", 0.741, 0.5253, 0.9949], ["O", 0.5509, 0.0528, 0.8994], ["Y", 0.7906, 0.0048, 0.6665], ["O", 0.336, 0.0722, 0.9425], ["O", 0.3453, 0.2208, 0.7074], ["O", 0.1748, 0.807, 0.7991], ["O", 0.1123, 0.1352, 0.9778], ["Y", 0.2291, 0.6066, 0.809], ["Nb", 0.5041, 0.9201, 0.6771], ["Y", 0.5239, 0.7531, 0.5105], ["O", 0.9847, 0.9447, 0.8902], ["Nb", 0.2365, 0.9218, 0.8343], ["Nb", 0.5877, 0.7168, 0.9144], ["Y", 0.7577, 0.7698, 0.7417], ["O", 0.8684, 0.8713, 0.6283], ["O", 0.1653, 0.5033, 0.6962], ["Y", 0.3271, 0.6848, 0.6954], ["Y", 0.0574, 0.8887, 0.7386], ["Y", 0.6878, 0.4576, 0.7744], ["O", 0.513, 0.35, 0.7587], ["Y", 0.6952, 0.7958, 0.6089], ["Y", 0.9395, 0.0948, 0.8518], ["Y", 0.4775, 0.0495, 0.5884], ["Nb", 0.8055, 0.0507, 0.7659], ["O", 0.6449, 0.6895, 0.4588], ["O", 0.9483, 0.7167, 0.7313], ["O", 0.5535, 0.9452, 0.4815], ["Nb", 0.4379, 0.6349, 0.6003], ["O", 0.2635, 0.8142, 0.4882], ["O", 0.7087, 0.8021, 0.9367], ["O", 0.3932, 0.2682, 0.8749], ["O", 0.9102, 0.4986, 0.7054], ["O", 0.8718, 0.4556, 0.8476], ["O", 0.1759, 0.4443, 0.5608], ["O", 0.8355, 0.1076, 0.5129], ["O", 0.6138, 0.9713, 0.6267], ["O", 0.3921, 0.3456, 0.539], ["O", 0.7593, 0.6309, 0.7976], ["Nb", 0.9823, 0.4138, 0.8067], ["O", 0.1398, 0.5807, 0.4615], ["Y", 0.8934, 0.311, 0.6991], ["O", 0.0277, 0.5986, 0.821], ["O", 0.1556, 0.8517, 0.5768], ["O", 0.6169, 0.2554, 0.9116], ["O", 0.7647, 0.3411, 0.5754], ["Nb", 0.2673, 0.8959, 0.5397], ["Nb", 0.1338, 0.1684, 0.7775], ["O", 0.8488, 0.8971, 0.4563], ["O", 0.8374, 0.2091, 0.8994], ["Nb", 0.4453, 0.1763, 0.9181], ["O", 0.3646, 0.4366, 0.8211], ["O", 0.5807, 0.6931, 0.5694], ["O", 0.3255, 0.5946, 0.7531], ["Nb", 0.688, 0.0373, 0.5115], ["O", 0.3542, 0.6411, 0.5518], ["O", 0.0318, 0.2611, 0.8229], ["O", 0.6356, 0.1292, 0.9791], ["O", 0.6894, 0.3798, 0.6888], ["O", 0.2853, 0.2329, 0.7853], ["O", 0.2049, 0.2663, 0.6256], ["O", 0.8563, 0.7276, 0.8821], ["O", 0.974, 0.0597, 0.7806], ["Y", 0.3995, 0.0612, 0.756], ["Y", 0.1563, 0.4653, 0.6242], ["O", 0.5962, 0.1408, 0.5431], ["O", 0.4417, 0.2869, 0.9609], ["O", 0.5395, 0.0667, 0.7059], ["O", 0.1466, 0.0621, 0.8329], ["O", 0.4175, 0.8713, 0.5592], ["Nb", 0.8884, 0.6887, 0.8279], ["O", 0.1762, 0.2887, 0.4896], ["O", 0.4587, 0.5718, 0.4856], ["O", 0.7012, 0.627, 0.6451], ["Nb", 0.8702, 0.868, 0.9191], ["Y", 0.2184, 0.1229, 0.6687], ["O", 0.6622, 0.1363, 0.4547], ["O", 0.0725, 0.0962, 0.457], ["O", 0.4502, 0.7553, 0.9486], ["Nb", 0.0279, 0.6052, 0.6965], ["O", 0.6183, 0.6212, 0.9792], ["Y", 0.2663, 0.7129, 0.9263], ["O", 0.7591, 0.9893, 0.8809], ["Nb", 0.6152, 0.5262, 0.677], ["Nb", 0.8965, 0.2798, 0.5991], ["O", 0.8119, 0.0074, 0.956], ["Y", 0.227, 0.2553, 0.5576], ["Y", 0.9779, 0.2262, 0.4951], ["O", 0.5867, 0.5541, 0.8973], ["O", 0.0239, 0.6334, 0.6407], ["Y", 0.4053, 0.4709, 0.8905], ["O", 0.203, 0.0331, 0.751], ["O", 0.6896, 0.9052, 0.5452], ["O", 0.0131, 0.2337, 0.5614], ["O", 0.1489, 0.7584, 0.6959], ["O", 0.0766, 0.2398, 0.7298], ["O", 0.5094, 0.1422, 0.8066], ["O", 0.4059, 0.8701, 0.7198], ["Y", 0.289, 0.4944, 0.5101], ["O", 0.8528, 0.1781, 0.642], ["O", 0.6078, 0.3801, 0.8328], ["Y", 0.5191, 0.258, 0.6836], ["O", 0.8655, 0.3735, 0.7684], ["O", 0.5179, 0.4934, 0.6105], ["O", 0.8657, 0.9328, 0.724], ["O", 0.2819, 0.0596, 0.5471], ["O", 0.5086, 0.2244, 0.6189], ["O", 0.4566, 0.4706, 0.6889], ["Y", 0.7384, 0.4022, 0.8943], ["Y", 0.5601, 0.336, 0.5695], ["O", 0.6841, 0.9308, 0.7769], ["O", 0.644, 0.5983, 0.728], ["O", 0.9667, 0.3834, 0.635], ["O", 0.3906, 0.9489, 0.8157], ["O", 0.6605, 0.8537, 0.6895], ["O", 0.5667, 0.799, 0.8674], ["O", 0.1474, 0.6542, 0.9785], ["O", 0.3148, 0.5194, 0.9463], ["O", 0.957, 0.8043, 0.9603], ["O", 0.0792, 0.9854, 0.6744], ["O", 0.2406, 0.8645, 0.8859], ["O", 0.7793, 0.1562, 0.7233], ["O", 0.3752, 0.006, 0.6461], ["O", 0.7711, 0.1193, 0.8161], ["Nb", 0.4708, 0.3069, 0.8124], ["O", 0.8901, 0.3522, 0.4556], ["Y", 0.5945, 0.9753, 0.8364], ["O", 0.302, 0.6207, 0.8711], ["Y", 0.0561, 0.8332, 0.6345], ["Y", 0.2966, 0.4068, 0.7382], ["O", 0.7979, 0.4504, 0.9517], ["O", 0.2973, 0.6049, 0.6328], ["Nb", 0.7149, 0.1135, 0.9187], ["O", 0.9023, 0.828, 0.8025], ["O", 0.1326, 0.4451, 0.7814], ["O", 0.4736, 0.7539, 0.6463]]}, "structure_after_r2scan": {"lattice_angstrom": [[11.336, 0.0, 0.0], [0.0, 11.336, 0.0], [0.0, 0.0, 32.737]], "sites_fractional": [["Ga", 0.9698, 0.9777, 0.4282], ["Ga", 0.1993, 0.2034, 0.4375], ["Ga", 0.0085, 0.4845, 0.4309], ["Ga", 0.2126, 0.7123, 0.4387], ["Ga", 0.5472, 0.0236, 0.4303], ["Ga", 0.7579, 0.2584, 0.4277], ["Ga", 0.5393, 0.5657, 0.4368], ["Ga", 0.758, 0.7743, 0.431], ["As", 0.1309, 0.361, 0.3881], ["As", 0.3716, 0.1197, 0.3984], ["As", 0.1181, 0.8602, 0.3926], ["As", 0.3743, 0.6332, 0.392], ["As", 0.6213, 0.3931, 0.3951], ["As", 0.8719, 0.125, 0.3849], ["As", 0.6287, 0.8791, 0.3837], ["As", 0.8774, 0.6232, 0.3934], ["Ga", 0.0002, 0.2497, 0.3446], ["Ga", 0.2497, 0.9941, 0.3501], ["Ga", 0.9971, 0.7441, 0.3467], ["Ga", 0.2547, 0.4999, 0.3478], ["Ga", 0.4948, 0.2542, 0.3511], ["Ga", 0.7504, 0.0018, 0.3428], ["Ga", 0.4958, 0.7514, 0.3457], ["Ga", 0.7516, 0.5019, 0.348], ["As", 0.125, 0.125, 0.303], ["As", 0.375, 0.375, 0.303], ["As", 0.125, 0.625, 0.303], ["As", 0.375, 0.875, 0.303], ["As", 0.625, 0.125, 0.303], ["As", 0.875, 0.375, 0.303], ["As", 0.625, 0.625, 0.303], ["As", 0.875, 0.875, 0.303], ["Ga", 0.0, 0.0, 0.2597], ["Ga", 0.25, 0.25, 0.2597], ["Ga", 0.0, 0.5, 0.2597], ["Ga", 0.25, 0.75, 0.2597], ["Ga", 0.5, 0.0, 0.2597], ["Ga", 0.75, 0.25, 0.2597], ["Ga", 0.5, 0.5, 0.2597], ["Ga", 0.75, 0.75, 0.2597], ["As", 0.125, 0.375, 0.2164], ["As", 0.375, 0.125, 0.2164], ["As", 0.125, 0.875, 0.2164], ["As", 0.375, 0.625, 0.2164], ["As", 0.625, 0.375, 0.2164], ["As", 0.875, 0.125, 0.2164], ["As", 0.625, 0.875, 0.2164], ["As", 0.875, 0.625, 0.2164], ["Ga", 0.0, 0.25, 0.1731], ["Ga", 0.25, 0.0, 0.1731], ["Ga", 0.0, 0.75, 0.1731], ["Ga", 0.25, 0.5, 0.1731], ["Ga", 0.5, 0.25, 0.1731], ["Ga", 0.75, 0.0, 0.1731], ["Ga", 0.5, 0.75, 0.1731], ["Ga", 0.75, 0.5, 0.1731], ["As", 0.125, 0.125, 0.1299], ["As", 0.375, 0.375, 0.1299], ["As", 0.125, 0.625, 0.1299], ["As", 0.375, 0.875, 0.1299], ["As", 0.625, 0.125, 0.1299], ["As", 0.875, 0.375, 0.1299], ["As", 0.625, 0.625, 0.1299], ["As", 0.875, 0.875, 0.1299], ["Ga", 0.0058, 0.994, 0.086], ["Ga", 0.253, 0.2512, 0.0865], ["Ga", 0.9969, 0.5012, 0.0859], ["Ga", 0.2487, 0.7552, 0.0857], ["Ga", 0.4999, 0.9954, 0.0866], ["Ga", 0.7483, 0.2542, 0.0876], ["Ga", 0.502, 0.4956, 0.0865], ["Ga", 0.7531, 0.7476, 0.0853], ["As", 0.1279, 0.3804, 0.0414], ["As", 0.3795, 0.1257, 0.0442], ["As", 0.1383, 0.8859, 0.0384], ["As", 0.3685, 0.617, 0.0453], ["As", 0.6336, 0.38, 0.0418], ["As", 0.8691, 0.1213, 0.046], ["As", 0.6187, 0.8662, 0.0413], ["As", 0.8745, 0.6215, 0.0403], ["Ga", 0.0255, 0.2182, 0.0108], ["Ga", 0.2419, 0.0484, 0.9929], ["Ga", 0.0257, 0.7324, 0.0037], ["Ga", 0.2379, 0.5163, 0.9962], ["Ga", 0.5264, 0.2331, 0.0039], ["Ga", 0.7306, 0.0116, 0.0041], ["Ga", 0.5086, 0.7134, 0.002], ["Ga", 0.7352, 0.5159, 0.9929], ["O", 0.5396, 0.0376, 0.897], ["Y", 0.8483, 0.9862, 0.6617], ["O", 0.3295, 0.0516, 0.9447], ["O", 0.3281, 0.1886, 0.7034], ["O", 0.1598, 0.7736, 0.8011], ["O", 0.1128, 0.1318, 0.978], ["Y", 0.2147, 0.5734, 0.8085], ["Nb", 0.5023, 0.9026, 0.6793], ["Y", 0.5112, 0.7455, 0.5101], ["O", 0.9678, 0.9215, 0.8847], ["Nb", 0.2187, 0.8955, 0.8349], ["Nb", 0.576, 0.6999, 0.9138], ["Y", 0.7437, 0.733, 0.7411], ["O", 0.8679, 0.8265, 0.6271], ["O", 0.155, 0.4753, 0.6934], ["Y", 0.3105, 0.6734, 0.6953], ["Y", 0.0354, 0.8399, 0.7485], ["Y", 0.6749, 0.4361, 0.7829], ["O", 0.4961, 0.3231, 0.7603], ["Y", 0.6864, 0.7663, 0.6187], ["Y", 0.9152, 0.0728, 0.8479], ["Y", 0.5179, 0.0236, 0.5879], ["Nb", 0.7864, 0.0209, 0.7607], ["O", 0.6411, 0.6855, 0.4583], ["O", 0.937, 0.6718, 0.7335], ["O", 0.5617, 0.9378, 0.4787], ["Nb", 0.4304, 0.6241, 0.6002], ["O", 0.2698, 0.7983, 0.4847], ["O", 0.6966, 0.7924, 0.9339], ["O", 0.3726, 0.2435, 0.8757], ["O", 0.8949, 0.4735, 0.696], ["O", 0.8272, 0.441, 0.8369], ["O", 0.1738, 0.4327, 0.5583], ["O", 0.8325, 0.1069, 0.5092], ["O", 0.6292, 0.9538, 0.6355], ["O", 0.3891, 0.3404, 0.5362], ["O", 0.7304, 0.6191, 0.7989], ["Nb", 0.964, 0.3885, 0.801], ["O", 0.1376, 0.5737, 0.4585], ["Y", 0.8764, 0.2871, 0.6929], ["O", 0.0126, 0.5565, 0.8251], ["O", 0.1569, 0.8337, 0.574], ["O", 0.6027, 0.2394, 0.9114], ["O", 0.7601, 0.3345, 0.5704], ["Nb", 0.2575, 0.8886, 0.5344], ["Nb", 0.1091, 0.1353, 0.7726], ["O", 0.8521, 0.8905, 0.4542], ["O", 0.8191, 0.1942, 0.8942], ["Nb", 0.4323, 0.1574, 0.9192], ["O", 0.334, 0.4064, 0.819], ["O", 0.572, 0.694, 0.5707], ["O", 0.3083, 0.5711, 0.7507], ["Nb", 0.6826, 0.0403, 0.509], ["O", 0.3517, 0.6372, 0.5507], ["O", 0.0073, 0.2369, 0.8184], ["O", 0.6269, 0.1176, 0.9772], ["O", 0.6768, 0.3395, 0.6801], ["O", 0.2595, 0.2036, 0.7805], ["O", 0.2068, 0.2444, 0.62], ["O", 0.8429, 0.7034, 0.8821], ["O", 0.9516, 0.0238, 0.7795], ["Y", 0.3726, 0.0361, 0.7546], ["Y", 0.1545, 0.4431, 0.6217], ["O", 0.5862, 0.1453, 0.5376], ["O", 0.4309, 0.2744, 0.9598], ["O", 0.5273, 0.0415, 0.7121], ["O", 0.1273, 0.0333, 0.8288], ["O", 0.4114, 0.8837, 0.5529], ["Nb", 0.8703, 0.6496, 0.8296], ["O", 0.1761, 0.289, 0.4853], ["O", 0.4549, 0.5658, 0.484], ["O", 0.6909, 0.5938, 0.6475], ["Nb", 0.8585, 0.8509, 0.9175], ["Y", 0.2163, 0.0946, 0.6587], ["O", 0.658, 0.1357, 0.4514], ["O", 0.0741, 0.0948, 0.4514], ["O", 0.44, 0.7414, 0.9474], ["Nb", 0.0173, 0.5749, 0.6936], ["O", 0.6129, 0.6137, 0.9775], ["Y", 0.2573, 0.6928, 0.9252], ["O", 0.7459, 0.975, 0.8769], ["Nb", 0.6036, 0.4868, 0.6766], ["Nb", 0.8913, 0.2678, 0.5927], ["O", 0.803, 0.9946, 0.9528], ["Y", 0.2272, 0.2425, 0.5519], ["Y", 0.9789, 0.2202, 0.4902], ["O", 0.5724, 0.5365, 0.897], ["O", 0.0233, 0.606, 0.6378], ["Y", 0.3931, 0.4472, 0.8908], ["O", 0.175, 0.0, 0.7466], ["O", 0.6715, 0.9285, 0.5506], ["O", 0.012, 0.2283, 0.5559], ["O", 0.1291, 0.7417, 0.6951], ["O", 0.0439, 0.2083, 0.7274], ["O", 0.4834, 0.116, 0.8062], ["O", 0.3835, 0.8535, 0.717], ["Y", 0.2844, 0.4887, 0.5081], ["O", 0.8456, 0.1618, 0.6339], ["O", 0.5753, 0.3575, 0.8367], ["Y", 0.5077, 0.2206, 0.6805], ["O", 0.847, 0.357, 0.762], ["O", 0.5106, 0.4818, 0.6109], ["O", 0.8581, 0.8949, 0.7227], ["O", 0.2356, 0.0483, 0.5324], ["O", 0.5109, 0.2043, 0.6156], ["O", 0.445, 0.4259, 0.6873], ["Y", 0.7216, 0.3855, 0.8934], ["Y", 0.5541, 0.3262, 0.568], ["O", 0.6752, 0.8981, 0.7762], ["O", 0.6346, 0.5511, 0.7287], ["O", 0.9659, 0.3621, 0.6302], ["O", 0.3696, 0.9211, 0.8143], ["O", 0.6345, 0.8045, 0.6922], ["O", 0.5499, 0.7791, 0.8664], ["O", 0.1417, 0.643, 0.9784], ["O", 0.3063, 0.5036, 0.946], ["O", 0.9512, 0.7924, 0.9579], ["O", 0.0507, 0.9811, 0.6568], ["O", 0.2255, 0.848, 0.8874], ["O", 0.7773, 0.1195, 0.715], ["O", 0.387, 0.9918, 0.6424], ["O", 0.7509, 0.1028, 0.8082], ["Nb", 0.4459, 0.2797, 0.8126], ["O", 0.8924, 0.3532, 0.4523], ["Y", 0.5774, 0.9527, 0.8346], ["O", 0.2914, 0.5968, 0.8699], ["Y", 0.057, 0.8019, 0.6297], ["Y", 0.2902, 0.3811, 0.7346], ["O", 0.7887, 0.4419, 0.9486], ["O", 0.2889, 0.5926, 0.6324], ["Nb", 0.7003, 0.0977, 0.9161], ["O", 0.9044, 0.7832, 0.8021], ["O", 0.1065, 0.4223, 0.7745], ["O", 0.4616, 0.7424, 0.6439]]}, "definitions": "The barrier for holes is the channel's valence edge less the insulator's, and that for electrons is the insulator's conduction edge less the channel's. By our own rule, the glass's valence edge passes over one filled level for every 20 anions, which in oxides usually puts it 0.2 to 0.7 eV under the highest, and with nitrogen can put it further. Its conduction edge passes over up to as many empty levels that are spread over fewer than ten atoms.", "run_times": ["r²SCAN and HSE06 on the channel's crystal in our DFT code (8 atoms): 46 s on 16 vCPUs (Intel Xeon).", "melt, quench and vibrations of the glass with PET-MAD, 6 runs (99 atoms): 999 to 1,893 s each on 4 vCPUs (AMD EPYC, Intel Xeon).", "r²SCAN relaxation of the glass in our DFT code, 6 runs (99 atoms): 93 to 601 s each on 16 vCPUs (AMD EPYC, Intel Xeon).", "levels of the glass in our DFT code, once with HSE06 and twice with dielectric-dependent PBE0, 6 runs (99 atoms): 321 to 788 s each on 16 vCPUs (AMD EPYC, Intel Xeon).", "melt and quench of the insulator on the channel with PET-MAD, 10 runs (222 atoms): 497 to 1,052 s each on 16 vCPUs (AMD EPYC, Intel Xeon).", "r²SCAN relaxation of the stack in our DFT code, 10 runs (222 atoms): 207 to 585 s each on 16 vCPUs (AMD EPYC, Intel Xeon)."]}